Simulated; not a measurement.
{"formula": "Ti3Pd2In3", "space_group": "P-62m", "property": "a calculation that gave no result", "of": {"calculation": "magnetocrystalline anisotropy", "settings": {"functional": "r2SCAN", "self-consistent": false}}, "method": {"name": "magnetocrystalline anisotropy, for the crystal as relaxed in r²SCAN", "program": "dft"}, "notes": ["The remaining notes are on the crystal's structure and ground state.", "r²SCAN can give a metal moments that are too large, or that the real one lacks, and can choose the wrong order."], "caution": "The crystal's structure or ground state is in some doubt; see the notes after the results.", "structure": {"cell": {"a": 7.403, "c": 3.055}, "sites": [["Ti", "3f", 0.4061, 0, 0], ["Pd", "2d", "1/3", "2/3", 0.5], ["In", "3g", 0.7603, 0, 0.5]], "relaxed_in": "r²SCAN", "starting_structure": "a calculated one, made by putting other elements into a structure from the Materials Project or the Crystallography Open Database and relaxing it with the learned potential PET-OMat"}, "ground_state": {"method": "r²SCAN", "program": "dft", "energy_above_hull_meV_per_atom": 0, "magnetic_order": "ferrimagnetic", "kind_of_order_is_decided_in_this_method": false}, "notes_on_the_results": {"notes": ["The anisotropy is not settled, since the spins' response to spin–orbit coupling could not be solved.", "The remaining notes are on the crystal's structure and ground state.", "The magnetic order is undecided, since most of the net moment is that of Ti spins, alone or in chains or layers, on which the other spins' couplings largely cancel, and no order was obtained that differs only in that these alternate."]}, "run_times": {"this_calculation": ["r²SCAN single point with force-theorem magnetic anisotropy, stopped by an error (8 atoms, 270 k-points, spin-polarised): 55 s on 16 vCPUs (AMD EPYC)."]}}